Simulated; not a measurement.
{"formula": "Sc2FeSn6", "space_group": "Cmmm", "property": "Mössbauer parameters", "of": {"nucleus": "119Sn"}, "method": {"name": "r²SCAN", "program": "dft", "known_error": "In our tests its isomer shifts missed 27 measured ones by 0.12 mm/s on average, and its splittings were typically a quarter off, and too large for tin(II)."}, "notes": ["The parameters are for atoms at rest. Velocities are for the γ ray of 23.87 keV. The splitting has the sign of eQVzz, for the excited level's tabulated quadrupole moment Q of −132 mb (Stone, IAEA, INDC(NDS)-0833, 2021). A site's number counts its element's sites in the structure's order.", "The hyperfine field rests on the calculated magnetic order, leaves out its orbital and dipolar parts, and isn't given as a value. At Sb in Pd₂MnSb it was 15% too large (Phys. Rev. C 13, OSTI 7362589).", "The isomer shift is against CaSnO₃ or SnO₂, from the density at the nucleus by a straight line that is fitted to the measured shifts of 27 sites. How well it ranks similar crystals hasn't been tested.", "Spin–orbit coupling is left out, which can move the gradients at and beside Sn. In our tests it moved some heavy elements' by next to nothing, and Bi's in Bi₂Se₃ by over half.", "The gradients are those of the magnetic state, whose order, uneven filling of the orbitals or slight distortion can give a site a gradient or an asymmetry that the structure's symmetry forbids.", "Where the asymmetry is near 1, the signs and Vzz's axis say little.", "The remaining notes are on the crystal's structure and ground state.", "r²SCAN puts the magnetic metals Cr, Fe and Co too low in energy beside many of their compounds, so one that has been made can seem unstable, most of all where that element is among its competing phases. r²SCAN puts grey tin, the reference for Sn, about 0.1 eV per atom too far below white tin, the metal (against the real difference in Mehl et al., arXiv:2010.07168). So a metal's formation energy can be about 0.1 eV too high for each Sn atom, as our fit to measured intermetallics also finds, with a wide scatter. That changes its energy above the hull only where elemental Sn is a competing phase.", "r²SCAN can give a metal moments that are too large, or that the real one lacks, and can choose the wrong order."], "values": {"sites": {"Sn1": {"isomer_shift_mm_per_s": 2.05, "quadrupole_splitting_mm_per_s": 0.58, "Vzz_1e21_V_per_m2": -6.25, "asymmetry": 0.87, "Vzz_axis": "along b", "contact_hyperfine_field_T": null}, "Sn2": {"isomer_shift_mm_per_s": 2.05, "quadrupole_splitting_mm_per_s": 0.64, "Vzz_1e21_V_per_m2": -6.75, "asymmetry": 0.95, "Vzz_axis": "along b", "contact_hyperfine_field_T": null}, "Sn3": {"isomer_shift_mm_per_s": 2.13, "quadrupole_splitting_mm_per_s": -1.37, "Vzz_1e21_V_per_m2": 15.1, "asymmetry": 0.76, "Vzz_axis": "along b", "contact_hyperfine_field_T": null}}, "mean_isomer_shift_mm_per_s": 2.08}, "structure": {"cell": {"a": 4.285, "b": 22.425, "c": 4.3}, "sites": [["Sc", "4i", 0, 0.1798, 0], ["Fe", "2c", 0.5, 0, 0.5], ["Sn", "4i", 0, 0.4253, 0], ["Sn", "4j", 0, 0.0752, 0.5], ["Sn", "4j", 0, 0.2945, 0.5]], "relaxed_in": "r²SCAN", "starting_structure": "a guess, made by putting other elements into a structure that a learned potential had relaxed, and scaling its cell"}, "ground_state": {"method": "r²SCAN", "program": "dft", "energy_above_hull_meV_per_atom": 68, "magnetic_order": "antiferromagnetic"}, "notes_on_the_results": {"notes": ["At Sn1 the calculation gives a contact hyperfine field of zero.", "At Sn2 the calculation gives a contact hyperfine field of size 1.2 T.", "At Sn3 the calculation gives a contact hyperfine field of size 7.6 T.", "By Löwdin's projections, Sn1's valence shell holds 1.46 s and 2.76 p electrons, of which the p orbital along the axis of Vzz holds 1.01 electrons, and the two across it 0.88 each on average; Sn2's valence shell holds 1.46 s and 2.76 p electrons, of which the p orbital along the axis of Vzz holds 1.02 electrons, and the two across it 0.87 each on average; Sn3's valence shell holds 1.49 s and 2.92 p electrons, of which the p orbital along the axis of Vzz holds 0.83 electrons, and the two across it 1.04 each on average. These counts move charge from anions to cations, so they compare only between sites with like neighbours, and to about 0.03 electron. In our tests such counts followed large changes of a gradient, but not always those of about 10%. In a few test crystals an s electron was worth about +3.6 mm/s of shift, and a p electron −0.4."]}, "run_times": {"this_property": ["r²SCAN single point with electric field gradients, 2 runs (18 atoms, spin-polarised): 2.4 min (240 k-points) and 2.7 min (484 k-points) on 16 vCPUs.", "r²SCAN single point (18 atoms, 240 k-points, spin-polarised): 2.1 min on 16 vCPUs (AMD EPYC).", "Together these used 1.9 vCPU-hours."]}}